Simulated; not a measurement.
{"formula": "UNpNiOs", "space_group": "F-43m", "property": "magnetic ground state among collinear orders", "method": {"name": "r²SCAN", "program": "dft", "known_error": "On compounds of Ce, Yb and the actinides in our tests, it told rightly whether a magnet has a net moment or is an antiferromagnet in 29 of 41, and gave moments to 30 of 43 that have no magnetic order."}, "notes": ["The moments are spins alone, and a site's is that within a sphere whose radius is about 0.4 of its atom's shortest bond.", "The values with spin–orbit coupling rest on a further run, with no atom moved and the spins started along c. All the others leave it out. A small change in an actinide's spin doesn't show that the coupling matters little.", "A partly filled 5f shell has several states in r²SCAN, and a calculation can end in one that is up to 0.1 eV per atom above the lowest, with another gap and another ranking of the magnetic orders. In our tests, r²SCAN's volumes for metals with moments on uranium, plutonium or americium ran from 6% too small to 15% too large.", "The moments on uranium and neptunium are the spins alone, without the orbital moment, which opposes the spin and is usually as large or larger. The real moments on uranium and neptunium, and their order, may be quite different, and in many such metals they vanish.", "DFT can miss strong correlation in the 5f bands of uranium and neptunium, so the real states at the Fermi level may be quite different.", "r²SCAN can give a metal moments that are too large, or that the real one lacks, and can choose the wrong order."], "caution": "Some of these results are doubtful; see the notes after them.", "structure": {"cell": {"a": 6.366}, "sites": [["U", "4a", 0, 0, 0], ["Np", "4c", 0.25, 0.25, 0.25], ["Ni", "4b", 0.5, 0.5, 0.5], ["Os", "4d", 0.75, 0.75, 0.75]], "relaxed_in": "r²SCAN", "starting_structure": "a calculated one from the Open Quantum Materials Database"}, "values": {"magnetic_order": "antiferromagnetic", "kind_of_order_is_decided_in_this_method": true, "net_moment_μB_per_formula_unit": 0.0, "site_moments_μB": {"U": [0.39, -0.39], "Np": [2.49, -2.49], "Os": [0.04, -0.04]}, "with_spin_orbit": {"sizes_of_spin_moments_μB": {"U": 0.37, "Np": 2.27}}, "without_it_on_the_same_k_points": {"sizes_of_spin_moments_μB": {"U": 0.39, "Np": 2.49}}, "list_of_orders": [{"order": "the ground state's order (spins opposed in half of the Np–Np pairs at 4.50 Å and all at 6.37 Å)", "energy_meV_per_magnetic_atom": -13.5}, {"order": "spins opposed in 2/3 of the Np–Np pairs at 4.50 Å and none at 6.37 Å", "energy_meV_per_magnetic_atom": -12.0}, {"order": "parallel spins", "energy_meV_per_magnetic_atom": 0}, {"order": "spins opposed in 2/3 of the Np–Np pairs at 4.50 Å and 1/3 at 6.37 Å", "energy_meV_per_magnetic_atom": 1.4}]}, "ground_state": {"method": "r²SCAN", "program": "dft", "energy_above_hull_meV_per_atom": 0}, "notes_on_the_results": {"notes": ["By their coarse meshes of k-points, the list's energies can be several meV off.", "Spins are opposed in half of the Np–Np pairs at 4.50 Å and in all at 6.37 Å. The spins form alternating (111) layers, 3.7 Å apart.", "This is the lowest state found from five collinear starts. The list's distances and energies, per Np, are from rougher runs with fewer k-points, on the structure relaxed from parallel spins. With the two compared states relaxed and with the full k-points, this state lies 13.3 meV per Np below parallel spins. The list leaves out the state without moments, which lies at +595."]}}